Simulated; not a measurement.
{"material": "amorphous Si₅₉C₄₁ at 2.500 g/cm³", "nominal_atomic_percent": {"C": 41.0, "Si": 59.0}, "how_its_cells_were_made": "Learned potentials (NEPs) cooled 6 melts of about 100 atoms (starting temperature 3400 to 3700 K) at 120 to 500 K/ps, at the stated density. Of several coolings of each, the amorphous one of lowest energy was annealed by the learned potential PET-MAD. The amorphous ones were 6 from the NEP fitted to PBEsol. VASP, in r²SCAN+rVV10 without spin, then relaxed each glass's atoms at 0 K. Springs hindered gas molecules from forming while it was hot. The density is an input. So fast a quench leaves far more dangling bonds than a real film has, and the composition may really crystallise or unmix.", "cell": "Number 6 of 6. One cell's values scatter about the glass's.", "atoms_in_the_cell": {"C": 41, "Si": 59}, "structure": {"method": "A learned potential's quench, last relaxed in r²SCAN+rVV10 by our DFT code.", "cubic_cell_side_angstrom": 11.26, "positions_angstrom": {"C": [[4.52, 10.77, 2.37], [1.72, 7.52, 6.62], [5.57, 7.81, 9.58], [10.9, 2.07, 7.49], [3.53, 9.7, 7.85], [2.87, 10.48, 5.28], [1.24, 4.89, 8.53], [0.6, 0.82, 0.68], [7.96, 0.53, 6.73], [8.48, 0.53, 0.94], [3.6, 3.55, 8.99], [2.12, 0.9, 9.14], [6.93, 8.96, 1.09], [10.41, 10.75, 9.76], [0.46, 10.19, 7.35], [7.93, 3.73, 0.69], [7.5, 7.71, 5.1], [10.07, 6.7, 5.24], [2.57, 2.77, 6.45], [7.9, 6.02, 2.62], [9.29, 8.55, 2.41], [7.57, 3.13, 7.09], [5.37, 5.89, 0.79], [5.99, 9.66, 6.64], [7.98, 6.3, 7.8], [5.07, 6.76, 7.09], [9.13, 9.13, 7.28], [5.02, 1.05, 7.92], [5.79, 1.97, 2.38], [6.37, 4.57, 9.55], [10.77, 7.44, 9.25], [8.54, 1.92, 9.48], [4.96, 8.57, 3.72], [7.23, 10.36, 9.49], [8.1, 6.92, 10.79], [9.51, 4.42, 9.32], [7.34, 10.65, 3.83], [5.22, 1.15, 5.26], [2.01, 9.57, 10.57], [5.52, 1.6, 10.93], [10.83, 3.35, 4.7]], "Si": [[1.19, 6.85, 8.46], [7.0, 8.65, 10.44], [4.03, 4.48, 0.77], [6.16, 6.26, 8.56], [2.1, 9.44, 6.76], [8.08, 10.11, 2.1], [4.51, 7.45, 11.23], [4.46, 6.76, 4.04], [1.75, 1.44, 2.08], [8.15, 7.48, 1.31], [2.25, 7.73, 10.48], [10.87, 4.05, 8.02], [6.21, 6.37, 5.58], [8.63, 0.19, 10.23], [7.84, 4.83, 6.42], [5.9, 5.63, 2.6], [1.6, 1.84, 10.67], [5.0, 3.38, 10.19], [11.01, 8.63, 1.6], [7.57, 10.18, 7.57], [6.99, 1.99, 0.92], [0.35, 0.46, 8.45], [5.45, 0.23, 9.61], [3.73, 2.31, 4.91], [0.72, 2.26, 5.86], [0.45, 10.31, 11.19], [9.21, 6.31, 9.34], [9.36, 3.14, 10.72], [3.48, 9.72, 3.66], [4.55, 10.94, 6.59], [2.75, 4.37, 7.46], [9.23, 2.49, 4.04], [0.14, 6.92, 11.15], [8.78, 7.22, 3.85], [0.37, 7.78, 5.23], [2.21, 4.16, 10.12], [4.97, 8.52, 7.83], [10.41, 9.85, 6.01], [10.1, 4.86, 5.75], [10.5, 9.23, 8.59], [7.76, 3.57, 8.87], [4.84, 3.51, 2.94], [8.74, 4.33, 2.3], [8.68, 7.51, 6.53], [5.19, 9.04, 1.8], [11.08, 3.41, 2.73], [3.13, 10.51, 9.5], [5.81, 0.53, 3.58], [6.38, 1.64, 6.69], [1.44, 8.47, 3.18], [6.95, 5.31, 11.15], [8.67, 0.19, 5.0], [3.33, 1.94, 8.08], [10.16, 1.59, 1.15], [6.44, 9.18, 4.84], [8.98, 1.83, 7.59], [3.35, 6.39, 6.27], [4.43, 1.12, 1.31], [2.0, 0.74, 4.47]]}}, "density": {"method": "It's an input.", "g_per_cm3": 2.5}, "pressure": {"method": "The static pressure at that density, in r²SCAN+rVV10 by our DFT code.", "known_error": "It was within 1.5 GPa of VASP's in 19 films. It depends on the quench, and isn't a prediction of a deposited film's stress.", "caution": "Some of these results are doubtful; see the notes after them.", "gpa": -10.3, "notes_on_the_results": {"caution": ["At this density the quenched network is strongly stretched, so the values below aren't those of a film that is free of stress."]}}, "thermal_conductivity": {"method": "Calculated by the harmonic theory of Allen and Feldman, in r²SCAN+rVV10 without spin, by our plane-wave PAW DFT code. That relaxed the cell's atoms again at its volume, to 0.003 eV/Å, and found its force constants by perturbation theory, at 500 eV and the k-point (¼, ¼, ¼). They were interpolated to 4×4×4 wavevectors. The long-ranged forces of the Born charges are left out in this cell, where the filled and empty levels at that k-point, which may be a defect's, lie within 0.5 eV, and the levels there are smeared by 0.05 eV. A mode's diffusivity sums its couplings to the others by the heat flux, and we gave that sum's delta function a Gaussian's standard deviation of 1.5 meV, which is four spacings of the lower half of the modes. The modes have Bose–Einstein statistics, and the structure is frozen at every temperature. Anharmonicity, the long free paths of sound waves, any electrons' heat and a film's interfaces are left out.", "known_error": "It failed its check, and can read far too low. For 17 films of silicon nitride, silicon and carbon at room temperature, it gave a median 0.7 of the measured value, and 0.4 to 1.0 for eight in ten. It told them apart no better than one constant does. Hydrogenated silicon came out at a third of the measured value, and a bulk diamond-like carbon at under a tenth. Three carbon films read 0.8 to 1.5 at room temperature, and 0.4 to 0.9 at 100 K.", "cautions": ["Some of these results are doubtful; see the notes after them."], "at_300_k_w_per_m_k": 1.02, "along_x_y_and_z_at_300_k_w_per_m_k": [0.952, 1.07, 1.02], "by_temperature_w_per_m_k": {"100 K": 0.457, "150 K": 0.692, "200 K": 0.847, "250 K": 0.948, "300 K": 1.02, "400 K": 1.1, "500 K": 1.14, "600 K": 1.16}, "notes_on_the_results": {"cautions": ["In this cell, halving or doubling the Gaussian changes the value at 100 K by 19%."]}}, "run_times": ["r²SCAN+rVV10 relaxation, perturbation theory and Allen–Feldman sums in our DFT code (100 atoms): 447 s on 16 vCPUs (AMD EPYC)."]}